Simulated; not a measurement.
{"formula": "LaY5N6", "space_group": "C2/m", "property": "relaxed structure and formation energy", "method": {"name": "r²SCAN", "program": "dft", "known_error": "On compounds other than oxides and halides in our tests, it missed measured formation enthalpies by 0.06 eV per atom and volumes by 1.6% on average. Its competing phases and elements may have used any of our builds. Put on one zero, their energies agreed within 0.13 meV per atom in nine of ten, but about one magnetic run in fifty ended in another state."}, "notes": ["A learned potential took the relaxation's first steps, and DFT finished it. No distortion of lower symmetry was looked for, except any that an order of spins or orbitals brings, so the crystal may be unstable against one.", "The hull is built from a list of measured and predicted phases of these elements, in the same method. Most of those were relaxed by a learned potential and then loosely by DFT, which in a few left the potential's cell as it was.", "In our tests the cohesive energies of 22 transition metals missed by 0.4 eV per atom on average, and a compound carries its elements' errors in proportion.", "A label such as Y1 counts that element's sites, in the structure's order.", "The formation energy is relative to double hcp La, hcp Y (ferromagnetic in r²SCAN, unlike the real metal; the moments lower that metal by about 40 meV per Y atom) and N₂ molecules.", "Our list of phases has no other structure of this formula, so none was compared."], "caution": "Some of these results are doubtful; see the notes after them.", "structure": {"cell": {"a": 6.088, "b": 10.545, "c": 6.08, "beta": 109.48}, "sites": [["La", "2a", 0, 0, 0], ["Y", "2d", 0, 0.5, 0.5], ["Y", "4g", 0, 0.3336, 0], ["Y", "4h", 0, 0.1687, 0.5], ["N", "4i", 0.2591, 0, 0.7449], ["N", "8j", 0.243, 0.328, 0.7453]], "relaxed_in": "r²SCAN", "before_relaxation": {"source": "a calculated one from the Alexandria database", "space_group": "C2/m", "cell": {"a": 6.112, "b": 10.586, "c": 6.105, "beta": 109.47}, "sites": [["La", "2a", 0, 0, 0], ["Y", "2d", 0, 0.5, 0.5], ["Y", "4g", 0, 0.3336, 0], ["Y", "4h", 0, 0.1684, 0.5], ["N", "4i", 0.2581, 0, 0.7457], ["N", "8j", 0.2438, 0.3286, 0.7456]]}}, "values": {"formation_energy_eV_per_atom": -1.852, "energy_above_hull_meV_per_atom": 35, "cohesive_energy_eV_per_atom": 6.29, "band_gap_eV": 0.59, "gap_is_direct": false, "least_direct_gap_eV": 0.72, "density_g_per_cm3": 6.02, "volume_Å3_per_atom": 15.33, "magnetic_order": "none", "dimensions_of_bonding": 3, "is_polar": false, "nearest_neighbours_Å": {"Y–N": 2.4, "La–N": 2.55}, "neighbours": {"La": "6 N at 2.55 Å and 12 Y (6 at 3.51 and 6 at 3.52 Å) [LaN₆ octahedron]", "Y1": "6 N (2 at 2.41 and 4 at 2.50 Å), 10 Y (2 at 3.49, 4 at 3.51 and 4 at 3.53 Å) and 2 La at 3.51 Å [YN₆ octahedron, angles 87 to 93°]", "Y2": "6 N (4 at 2.47 and 2 at 2.48 Å), 9 Y (2 at 3.50, 5 at 3.51 and 2 at 3.52 Å) and 3 La (2 at 3.51 and 1 at 3.52 Å) [YN₆ octahedron]", "Y3": "6 N (2 at 2.40, 2 at 2.50 and 2 at 2.51 Å), 10 Y at 3.49 to 3.56 Å and 2 La at 3.52 Å [YN₆ octahedron]", "N1": "5 Y (1 at 2.41, 2 at 2.47 and 2 at 2.51 Å) and 1 La at 2.55 Å", "N2": "5 Y at 2.40 to 2.50 Å and 1 La at 2.55 Å"}, "lowest_mixture_of_other_formulas": [{"formula": "YN", "space_group": "Fm-3m", "share_of_atoms": 0.833, "formation_energy_eV_per_atom": -1.959, "structure_is_from": "the Materials Project"}, {"formula": "LaN", "space_group": "I4mm", "share_of_atoms": 0.167, "formation_energy_eV_per_atom": -1.531, "structure_is_from": "our own calculations"}], "energy_above_that_mixture_meV_per_atom": 35}, "notes_on_the_results": {"notes": ["With a gap as narrow as this crystal's, r²SCAN can put the wrong valley lowest, as it does in Ge.", "Through its 6 N, La shares edges with 12 Y, and corners with 6 Y. Through their 6 N, Y1 and Y3 each share edges with 2 La and 10 Y, and corners with 2 La and 4 Y (Y–N–Y 177°). Through its 6 N, Y2 shares edges with 3 La and 9 Y, and corners with 6 Y (Y–N–Y 177°).", "The LaN in the mixture lies 12 meV per atom below a measured form, which is in space group Fm-3m (COD 1537959).", "No moments survive from a start with parallel spins.", "The band gap is indirect, from Γ to the zone-boundary point k = (0, 1, 0). The least direct gap lies at the zone-boundary point k = (0.5, 0.5, −0.5). Here k is in the reciprocal axes of the conventional cell.", "At its size, the gap in r²SCAN is typically 20 to 40% too narrow, by our tests, and can be under half the real one."]}, "run_times": {"relaxation_and_ground_state": ["The learned potential PET-MAD, first guess at the structure, which DFT may not use (12 atoms): 18 s on 4 vCPUs (AMD EPYC).", "r²SCAN single point, 2 runs (12 atoms): 12 s (60 k-points, spin-polarised) and 15 s (6×6×6 k-mesh) on 4 vCPUs (AMD EPYC).", "r²SCAN relaxation (12 atoms, 5×5×5 k-mesh, 5 steps): 8 s on 16 vCPUs (AMD EPYC).", "r²SCAN single point with band energies (12 atoms, 5×5×5 k-mesh, bands at 211 k-points): 12 s on 16 vCPUs (AMD EPYC).", "r²SCAN single point with band energies (12 atoms, 5×5×5 k-mesh, bands at 44 k-points): 17 s on 4 vCPUs (AMD EPYC).", "Together these used 9.5 vCPU-minutes."]}}